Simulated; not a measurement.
{"formula": "Sr2Au4Ge3Si", "space_group": "P-4m2", "property": "surface energy and work function", "of": {"face": "(0 0 1)", "terminations": ["Sr, with Au at 1.36 Å beneath it as cut", "Ge, with 2 Au at 1.41 Å beneath it as cut"]}, "method": {"name": "r²SCAN on a slab", "program": "dft", "known_error": "In our r²SCAN tests, work functions were 0.2 eV too low on average and up to 0.7 (37 faces of 16 crystals), and five elements' mean surface energies within 21% of measurement; compounds' are untested."}, "notes": ["The surface stress is rough: in our test on one face of a metal, it went from 0.8 to 1.9 N/m with the mesh and the thickness.", "The cut breaks 20.0 Sr–Au (3.45 Å), 20.0 Sr–Ge (3.39 Å) and 5.0 Au–Ge (2.57 Å) bonds per nm², for the two new faces together.", "The slab's two sides differ, so its energy and stress are their means, and any pair of numbers is in the order of the terminations.", "The slab is bare and stoichiometric. A learned potential (PET-OMat) chose its cut and starting positions, from which r²SCAN relaxed it, with its middle held. A reconstruction may have been missed, and no other thickness was tried.", "The values leave out spin–orbit coupling."], "structure": {"cell": {"a": 4.475, "c": 10.562}, "sites": [["Sr", "2g", 0, 0.5, 0.2484], ["Au", "1a", 0, 0, 0], ["Au", "1b", 0.5, 0.5, 0], ["Au", "2g", 0, 0.5, 0.623], ["Ge", "1c", 0.5, 0.5, 0.5], ["Ge", "2g", 0, 0.5, 0.8666], ["Si", "1d", 0, 0, 0.5]], "relaxed_in": "r²SCAN", "starting_structure": "a calculated one from the Alexandria database", "slab": {"atoms": 20, "thickness_A": 21.1, "surface_cell": {"a": 4.48, "b": 4.48, "gamma": 90.0}}}, "values": {"mean_surface_energy_J_per_m2": 1.1, "work_function_eV": [2.27, 4.48], "mean_tensile_surface_stress_averaged_over_directions_N_per_m": -0.3, "outer_atoms_move_out_from_slab_middle_A": [{"Sr": -0.25}, {"Ge": -0.22}]}, "ground_state": {"method": "r²SCAN", "program": "dft", "energy_above_hull_meV_per_atom": 37, "magnetic_order": "none"}, "notes_on_the_results": {"notes": ["Another cut of this face gives 1.08 J/m², as the mean of its two sides.", "Another cut of this face gives 0.98 J/m²."]}, "run_times": {"this_property": ["The learned potential PET-OMat, first guess at the structure, which DFT may not use (10 atoms): 12 s on 4 vCPUs (AMD EPYC).", "The learned potential PET-OMat, screening and relaxations of candidate slabs, 3 runs (at most 112 atoms): from 38 s (1 face) to 5.2 min (13 faces) on 16 vCPUs (AMD EPYC), summing to 6.6 min.", "r²SCAN relaxation in a fixed cell, 5 runs (cell with vacuum): from 62 s (20 atoms, 81 k-points, 5 steps) to 3.2 min (40 atoms, 18 k-points, 6 steps) on 16 vCPUs (Intel Xeon), summing to 11 min.", "r²SCAN single point, 9 runs: from 22 s (10 atoms, 1,183 k-points) to 3.8 min (40 atoms, 81 k-points, cell with vacuum) on 16 vCPUs, summing to 16 min.", "Together these used 8.9 vCPU-hours.", "These runs were for 5 cuts of its faces together."]}}